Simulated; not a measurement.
{"formula": "Co2B", "space_group": "I4/mcm", "property": "relaxed structure and ground state", "method": {"name": "PBEsol", "program": "dft", "in_general": "The crystal is relaxed with density functional theory in a plane-wave PAW code, using PBEsol, a GGA functional, with spin. DFT starts from a learned potential's guess (PET-MAD or PET-OMat) where that lies near the starting structure, and from the starting structure too where the guess goes far. A few collinear magnetic orders are tried wherever a moment survives, and the relaxation keeps the starting symmetry unless such an order lowers it. All this is at 0 K, for perfectly ordered crystals, without zero-point energy, spin–orbit coupling, a Hubbard U or long-range dispersion forces."}, "structure": {"cell": {"a": 4.901, "c": 4.185}, "sites": [["Co", "8h", 0.1669, 0.6669, 0], ["B", "4a", 0, 0, 0.25]], "relaxed_in": "PBEsol", "starting_structure": "a measured one from the Crystallography Open Database", "before_relaxation": {"space_group": "I4/mcm", "cell": {"a": 5.016, "c": 4.22}, "sites": [["Co", "8h", 0.1663, 0.6663, 0], ["B", "4a", 0, 0, 0.25]]}}, "values": {"volume_Å3_per_atom": 8.38, "density_g_per_cm3": 8.5, "formation_energy_eV_per_atom": -0.307, "band_gap_eV": 0.0, "magnetic_order": "ferromagnetic", "net_spin_moment_μB_per_formula_unit": 1.83, "largest_atomic_spin_moment_μB": 0.94}, "measured": ["Measured at an unlisted temperature: a = 5.016 Å and c = 4.220 Å (Anisotropy in single-crystal refractory compounds, Proceedings of an international symposium 1, 3, 1968; COD 1511063). The relaxed volume is 5.3% smaller. In the measured cell, the relaxed fractional coordinates put every atom within 0.01 Å of its measured place."], "notes_on_the_results": {"notes": ["Relaxed Co₂B: space group I4/mcm, 6 atoms in the primitive cell, 8.38 Å³ per atom, 8.50 g/cm³", "Neighbours: Co has 4 B at 2.10 Å and 11 Co at 2.31 to 2.66 Å. B has 2 B at 2.09 Å and 8 Co at 2.10 Å.", "Formation energy: −0.307 eV per atom, from ferromagnetic hcp Co (space group P6_3/mmc) and α-rhombohedral B (space group R-3m).", "Magnetism: ferromagnetic, with a net moment of 1.83 μB per formula unit (μ₀M = 0.847 T). The moments within atomic spheres, whose radii are about 0.4 of each atom's shortest bond and so grow with it, are Co 0.94, B −0.05 μB.", "This is the lowest state found from ten collinear starts. On the structure relaxed from parallel spins, rougher runs with fewer k-points give the states these energies in meV per Co, by the share of Co–Co pairs that are opposed: parallel, 0; none at 2.31 Å, half at 2.39 Å and half at 2.58 Å (0.5 to 1.0 μB on Co), +35; none at 2.31 Å, half at 2.39 Å and none at 2.58 Å (0.7 μB on Co), +39; none at 2.31 Å, none at 2.39 Å and all at 2.58 Å (0.6 μB on Co), +47; all at 2.31 Å, none at 2.39 Å and half at 2.58 Å (0.5 μB on Co), +57. With each relaxed and with the full k-points, the best other state lies 29 meV per Co higher. The list leaves out further states, from +55 up.", "Band gap (PBEsol): none, so it is a metal. The density of states at the Fermi level, averaged over about 0.1 eV, is 1.02 per eV per atom. Its spin polarisation is 48%, in favour of the minority spin."]}, "run_times": {"this_calculation": ["PBEsol single point, 11 runs: from 6 s (6 atoms, 192 k-points, spin-polarised) to 21 s (6 atoms, 12×12×12 k-mesh, spin-polarised) on 4 vCPUs (Intel Xeon), summing to 2.3 min.", "PBEsol single point (12 atoms, 864 k-points, spin-polarised): 6 s on 16 vCPUs (AMD EPYC).", "PBEsol relaxation (6 atoms, 9×9×9 k-mesh, spin-polarised, 8 steps): 23 s on 4 vCPUs (Intel Xeon).", "PBEsol relaxation, 2 runs (12 atoms, 360 k-points, spin-polarised): 10 s (7 steps) and 12 s (12 steps) on 16 vCPUs (AMD EPYC).", "PBEsol single point, 3 runs (spin-polarised, light settings): from 15 s to 46 s (both of those: 6 atoms, 9×9×9 k-mesh) on 4 vCPUs (Intel Xeon), summing to 93 s.", "PBEsol single point (6 atoms, 9×9×9 k-mesh, spin-polarised, light settings): 15 s on 16 vCPUs (AMD EPYC).", "PBEsol single point with band energies (6 atoms, 12×12×12 k-mesh, bands at 349 k-points, spin-polarised): 21 s on 4 vCPUs (Intel Xeon).", "Together these used 30 vCPU-minutes."]}}